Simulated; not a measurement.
{"property": "hyperfine couplings of a paramagnetic defect, as ESR and ENDOR would see them", "host": "wurtzite ZnO", "formula": "ZnO", "defect": "Na on a site of Zn next to S on a site of O", "symbol": "Na_Zn–S_O", "charge": 0, "spin_S": "1/2", "method": "Every coupling is calculated by DFT, and not measured, in the plane-wave PAW program VASP 6.6.1 (a patched build), with the tensors as in Szász, Hornos, Marsman and Gali (Phys. Rev. B 88, 075202). Each is under its method's name: the screened hybrid HSE06; DD-PBE0, an unscreened hybrid with a share of 1/ε∞ = 0.229 of exact exchange (with ε∞ from r²SCAN in our DFT code); the meta-GGA r²SCAN; or the GGA PBEsol. With less exact exchange a trapped carrier tends to spread further. The cell has 140 sites, on r²SCAN's lattice from our DFT code, with the Γ point alone, a cutoff of 400 eV and the PAW files Na_pv, O, S_GW and Zn_GW. The starting structure and the spin came from an earlier search over sites, shapes and spins, in r²SCAN and HSE06 in our DFT code. HSE06 relaxed it at that spin, aiming at forces under 0.05 eV/Å. Each method was then made self-consistent at that one structure and spin, from HSE06's orbitals. To show the one k-point's error, which is probably smaller in the hybrids, PBEsol was also run on a 2×2×2 Monkhorst–Pack mesh. The contact term includes VASP's perturbative term for the core's polarisation at O, which VASP finds with a GGA's potential in every method. It leaves out the frozen core's polarisation at Na, S and Zn. The calculation is scalar-relativistic, with no spin–orbit coupling, and so has no g shift and no orbital term. It has no vibrations either. Nuclear spins, moments and abundances are from EasySpin's table, after Stone (IAEA INDC(NDS)-0658 and 0650). For Zn the quadrupole moment is from Stone's later table (INDC(NDS)-0833).", "lab_check": "For nuclei other than transition-metal guests' own, the method passed its check against 73 measured couplings of 45 centres: HSE06's median error in a coupling's size was 7%, with 65 within 30%. DD-PBE0's was 7%, r²SCAN's 10% and PBEsol's 19%. HSE06's median error in 16 measured quadrupole couplings' sizes was 8%, and 58 of 71 centres had the point group of their source's model. Signs weren't checked, and many of the measured values were read from abstracts or from others' tables. Another 8 measured centres have no finished calculation.", "known_error": "In tests in HSE06 on a few centres, the largest coupling of the atom with the most spin changed by up to 7% in a cell twice as large (5 centres, in SiC, AlN, Si₃N₄ and HfO₂), by up to 3% with a higher cutoff and finer grids (9 centres), and by under 1% when relaxed further (10). In the first two of those tests, weaker couplings changed by up to 11% and 6%. All of those were at the Γ point. For five more centres in smaller cells of InGaZnO₄, In₂O₃ and ZnO, three of them at a mean-value point, the higher cutoff and finer grids changed none by over 4%. In narrower gaps the spin reaches further, and the errors are larger: for Se⁺ in Si, in PBEsol, 512 sites on a mesh changed the nearest Si's coupling by about 20%, and a weaker one by over a factor of two. Each PAW file was tested on a few small radicals or free ions, against all-electron X2C in PySCF in the same functional, with the coupling's operator by our own code. Each isotope below has VASP's error in a for the worst test with s-like spin, and for the worst with pure p or d spin, whose a comes from polarisation alone, where there was such a test. Those errors are percentages of the all-electron HSE06 value, and a positive one lies on the side away from zero. With p or d spin, much of r²SCAN's and PBEsol's difference from HSE06 in a is this error in the core's treatment, so b and the atoms' spins compare the functionals more fairly. The field gradients weren't tested in that way. Quadrupole couplings of B, Zn, Ga, Ge and In may be somewhat off. Searching 61 defects again, with three times the random moves, found a lower state at 7 of their 183 stable charges (4%).", "definitions": "Couplings are for H = S·A·I, with the state's whole spin S, and include the sign of the isotope's magnetic moment. The isotropic part a is the contact term. The axial part b is half of the dipolar principal value of largest size, so an axial tensor has a + 2b along its axis and a − b across it. At g = 2, 28.0 MHz splits a line by 1 mT. Vzz is the electric field gradient's principal value of largest size, and η is |Vxx − Vyy|/|Vzz|. In the methods other than HSE06, b and Vzz are from the principal values whose axes lie nearest to HSE06's. An atom's spin is the net spin, in electrons, of all the space that is nearer to it than to any other atom, so a vacancy's is shared among its neighbours. The parts by angular momentum are those within its PAW sphere, which misses much of a diffuse orbital and can take in some of a neighbour's. Places are in Å from the defect's middle. They and the axes are in the Cartesian frame of the primitive cell below. A small v is a vacancy.", "notes": ["In the search this charge was never the lowest, at any Fermi level in the gap, so it would be seen only out of equilibrium, as after light or irradiation.", "In PBEsol a level is partly filled, or a filled one lies above an empty one, so there the state isn't a gapped ground state at this spin."], "structure_in_HSE06": {"in_words": "One S lies on a 4-fold site of O, with 3 Zn at 2.28 Å and 1 Na at 2.60 Å. One Na lies 0.59 Å from a 4-fold site of Zn, with 4 O at 2.13 to 2.54 Å and 1 S at 2.60 Å. Those two atoms are 2.60 Å apart.", "atoms_as_element_x_y_z_spin": ["S 0.01 0.00 1.30 0.65", "Na -0.01 0.00 -1.30 0.03", "O -1.84 -1.08 -1.42 0.04", "O 0.01 2.12 -1.41 0.04", "O 1.84 -1.07 -1.41 0.04", "Zn 1.89 -1.10 1.95 0.01", "Zn -1.88 -1.11 1.94 0.01", "Zn 0.01 2.19 1.95 0.01", "O 0.01 0.00 -3.85 0.00"]}, "spin_on_all_atoms_by_element": {"HSE06": {"Na": 0.03, "O": 0.29, "S": 0.65, "Zn": 0.03}, "DD-PBE0": {"Na": 0.03, "O": 0.3, "S": 0.64, "Zn": 0.04}, "r²SCAN": {"Na": 0.01, "O": 0.5, "S": 0.39, "Zn": 0.1}, "PBEsol": {"Na": 0.01, "O": 0.55, "S": 0.3, "Zn": 0.14}, "PBEsol on the mesh": {"Na": 0.01, "O": 0.54, "S": 0.31, "Zn": 0.14}}, "isotopes": {"³³S": {"I": "3/2", "γ/2π_MHz/T": 3.272, "Q_barn": -0.0678, "natural_abundance_percent": 0.76, "tests_on_radicals": {"with s-like spin": {"all_electron_a_in_HSE06_MHz": 230, "VASP's_error_percent": {"HSE06": 1, "r²SCAN": -3, "PBEsol": 3}}, "with pure p spin": {"all_electron_a_in_HSE06_MHz": 34.3, "VASP's_error_percent": {"HSE06": -1, "r²SCAN": -18, "PBEsol": 18}}, "VASP's_error_in_b_in_HSE06_percent": 0}}, "²³Na": {"I": "3/2", "γ/2π_MHz/T": 11.269, "Q_barn": 0.104, "natural_abundance_percent": 100.0, "tests_on_radicals": {"with s-like spin": {"all_electron_a_in_HSE06_MHz": 877, "VASP's_error_percent": {"HSE06": -3, "r²SCAN": -13, "PBEsol": -3}}}}, "¹⁷O": {"I": "5/2", "γ/2π_MHz/T": -5.774, "Q_barn": -0.0256, "natural_abundance_percent": 0.038, "tests_on_radicals": {"with s-like spin": {"all_electron_a_in_HSE06_MHz": -275, "VASP's_error_percent": {"HSE06": 3, "r²SCAN": 15, "PBEsol": 6}}, "with pure p spin": {"all_electron_a_in_HSE06_MHz": -58.8, "VASP's_error_percent": {"HSE06": 5, "r²SCAN": 69, "PBEsol": 19}}, "VASP's_error_in_b_in_HSE06_percent": 2}}, "⁶⁷Zn": {"I": "5/2", "γ/2π_MHz/T": 2.669, "Q_barn": 0.122, "natural_abundance_percent": 4.1, "tests_on_radicals": {"with s-like spin": {"all_electron_a_in_HSE06_MHz": 577, "VASP's_error_percent": {"HSE06": -2, "r²SCAN": -1, "PBEsol": 0}}, "VASP's_error_in_b_in_HSE06_percent": 3}}}, "about_the_shells": "No symmetry was imposed on the runs. The approximate point group has those of the crystal's operations that keep the nearby atoms within 0.07 Å (0.2 Å in a flexible network, if its bonds match), and the main spins and their couplings within 15%, in HSE06 or on a mesh if one was run. Spins and tensors are averaged over it, since the supercell and its k-point often have less symmetry than the defect. Where they split like nuclei by more than that, the group found is too low. A shell is the nuclei of one element that lie about as far from the defect's middle and whose principal values match within about 5% of the largest, by symmetry or by chance. Its values are their mean, and its place, neighbours and axis are those of one of them. Only the defect's own atoms, those with the most spin and the most strongly coupled are given, and none that lies nearly as close to the defect's image in the next cell. The values are for one frozen structure, whose spin can be gathered on fewer atoms than ESR finds. A real centre that hops or tunnels between like distortions shows their average, and one on another of the host's sites may differ.", "approximate_point_group": "C3v", "shells": [{"nucleus": "³³S", "count": 1, "role": "the defect's own and the one with the most spin in HSE06", "place_Å": "0.01 0.00 1.30", "neighbours": "3 Zn at 2.28 Å and 1 Na at 2.60 Å", "spin_on_each_atom": {"HSE06": 0.648, "DD-PBE0": 0.636, "r²SCAN": 0.386, "PBEsol": 0.299, "PBEsol on the mesh": 0.307}, "spin_in_its_sphere_in_HSE06": {"s": 0.012, "p": 0.413}, "isotropic_a_MHz": {"HSE06": 12.9, "DD-PBE0": 10.6, "r²SCAN": 28.7, "PBEsol": 9.38, "PBEsol on the mesh": 9.07}, "axial_b_MHz": {"HSE06": 65.7, "DD-PBE0": 64.6, "r²SCAN": 38.0, "PBEsol on the mesh": 26.9}, "principal_values_in_HSE06_MHz": [144, -52.9, -52.9], "axis_of_b_in_HSE06": "0.00 0.00 1.00", "quadrupole_coupling_eQVzz/h_MHz": {"HSE06": -35.1, "DD-PBE0": -34.2, "r²SCAN": -15.0, "PBEsol": -7.82, "PBEsol on the mesh": -7.13}, "η_in_HSE06": 0.0}, {"nucleus": "²³Na", "count": 1, "role": "the defect's own", "place_Å": "-0.01 0.00 -1.30", "from_the_nearest_atom_with_the_most_spin_Å": 2.6, "neighbours": "4 O at 2.13 to 2.54 Å and 1 S at 2.60 Å", "spin_on_each_atom": {"HSE06": 0.028, "DD-PBE0": 0.027, "r²SCAN": 0.015, "PBEsol": 0.012, "PBEsol on the mesh": 0.012}, "spin_in_its_sphere_in_HSE06": {"s": -0.001, "p": 0.003}, "isotropic_a_MHz": {"HSE06": -9.95, "DD-PBE0": -10.4, "r²SCAN": -7.36, "PBEsol": -4.64, "PBEsol on the mesh": -5.49}, "axial_b_MHz": {"HSE06": 4.79, "DD-PBE0": 4.7, "r²SCAN": 2.61, "PBEsol": 1.91, "PBEsol on the mesh": 1.87}, "principal_values_in_HSE06_MHz": [-14.7, -14.7, -0.37], "axis_of_b_in_HSE06": "0.00 0.00 1.00", "quadrupole_coupling_eQVzz/h_MHz": {"HSE06": 7.69, "DD-PBE0": 7.6, "r²SCAN": 6.11, "PBEsol": 5.6, "PBEsol on the mesh": 5.59}, "η_in_HSE06": 0.0}, {"nucleus": "¹⁷O", "count": 3, "place_Å": "0.01 1.90 3.89", "from_the_nearest_atom_with_the_most_spin_Å": 3.21, "neighbours": "4 Zn at 1.96 to 1.98 Å", "spin_on_each_atom": {"HSE06": 0.049, "DD-PBE0": 0.05, "r²SCAN": 0.047, "PBEsol": 0.039, "PBEsol on the mesh": 0.038}, "spin_in_its_sphere_in_HSE06": {"s": 0.001, "p": 0.045}, "isotropic_a_MHz": {"HSE06": -8.62, "DD-PBE0": -8.16, "r²SCAN": -8.05, "PBEsol": -4.02, "PBEsol on the mesh": -3.54}, "core's_part_of_a_in_HSE06_MHz": 7.36, "axial_b_MHz": {"HSE06": -8.57, "DD-PBE0": -8.65, "r²SCAN": -7.92, "PBEsol": -6.0, "PBEsol on the mesh": -5.75}, "principal_values_in_HSE06_MHz": [-25.8, -0.06, -0.04], "axis_of_b_in_HSE06": "0.00 0.54 0.84", "quadrupole_coupling_eQVzz/h_MHz": {"HSE06": -0.53, "DD-PBE0": -0.53, "r²SCAN": -0.69, "PBEsol": -0.72, "PBEsol on the mesh": -0.7}, "η_in_HSE06": 0.98}, {"nucleus": "¹⁷O", "count": 3, "place_Å": "1.84 -1.07 -1.41", "from_the_nearest_atom_with_the_most_spin_Å": 3.44, "neighbours": "3 Zn at 1.91 to 1.94 Å and 1 Na at 2.13 Å", "spin_on_each_atom": {"HSE06": 0.037, "DD-PBE0": 0.039, "r²SCAN": 0.05, "PBEsol": 0.045, "PBEsol on the mesh": 0.046}, "spin_in_its_sphere_in_HSE06": {"s": 0.001, "p": 0.034}, "isotropic_a_MHz": {"HSE06": -5.15, "DD-PBE0": -4.9, "r²SCAN": -7.03, "PBEsol": -2.46, "PBEsol on the mesh": -2.38}, "core's_part_of_a_in_HSE06_MHz": 5.46, "axial_b_MHz": {"HSE06": -6.4, "DD-PBE0": -6.62, "r²SCAN": -8.23, "PBEsol": -6.56, "PBEsol on the mesh": -6.3}, "principal_values_in_HSE06_MHz": [-17.9, 1.3, 1.2], "axis_of_b_in_HSE06": "-0.60 0.35 0.72", "quadrupole_coupling_eQVzz/h_MHz": {"HSE06": 3.72, "DD-PBE0": 3.72, "r²SCAN": 3.86, "PBEsol": 3.91, "PBEsol on the mesh": 3.85}, "η_in_HSE06": 0.03}, {"nucleus": "⁶⁷Zn", "count": 3, "place_Å": "0.01 2.19 1.95", "from_the_nearest_atom_with_the_most_spin_Å": 2.28, "neighbours": "3 O at 1.93 to 1.96 Å and 1 S at 2.28 Å", "spin_on_each_atom": {"HSE06": 0.009, "DD-PBE0": 0.009, "r²SCAN": 0.009, "PBEsol": 0.012, "PBEsol on the mesh": 0.013}, "spin_in_its_sphere_in_HSE06": {"s": -0.003, "p": -0.002, "d": 0.011}, "isotropic_a_MHz": {"HSE06": -12.6, "DD-PBE0": -12.4, "r²SCAN": -11.0, "PBEsol": -6.69, "PBEsol on the mesh": -7.16}, "axial_b_MHz": {"HSE06": -1.35, "DD-PBE0": -1.39, "r²SCAN": -1.33, "PBEsol": -1.1, "PBEsol on the mesh": -1.07}, "principal_values_in_HSE06_MHz": [-15.3, -11.7, -10.8], "axis_of_b_in_HSE06": "1.00 0.00 0.00", "quadrupole_coupling_eQVzz/h_MHz": {"HSE06": 16.7, "DD-PBE0": 16.6, "r²SCAN": 13.5, "PBEsol": 12.9, "PBEsol on the mesh": 13.1}, "η_in_HSE06": 0.59}, {"nucleus": "⁶⁷Zn", "count": 1, "place_Å": "0.01 -0.01 4.45", "from_the_nearest_atom_with_the_most_spin_Å": 3.15, "neighbours": "4 O at 1.98 Å", "spin_on_each_atom": {"HSE06": 0.0, "DD-PBE0": 0.0, "r²SCAN": -0.001, "PBEsol": 0.001, "PBEsol on the mesh": 0.001}, "spin_in_its_sphere_in_HSE06": {"s": -0.002, "p": -0.002, "d": 0.001}, "isotropic_a_MHz": {"HSE06": -8.16, "DD-PBE0": -8.04, "r²SCAN": -6.48, "PBEsol": -4.4, "PBEsol on the mesh": -4.52}, "axial_b_MHz": {"HSE06": 0.14, "DD-PBE0": 0.14, "r²SCAN": 0.01, "PBEsol": -0.02, "PBEsol on the mesh": -0.01}, "principal_values_in_HSE06_MHz": [-8.31, -8.31, -7.87], "axis_of_b_in_HSE06": "0.00 0.00 1.00", "quadrupole_coupling_eQVzz/h_MHz": {"HSE06": 1.49, "DD-PBE0": 1.47, "r²SCAN": 1.35, "PBEsol": 1.26, "PBEsol on the mesh": 1.26}, "η_in_HSE06": 0.0}, {"nucleus": "⁶⁷Zn", "count": 3, "place_Å": "1.69 -0.98 -3.34", "from_the_nearest_atom_with_the_most_spin_Å": 5.04, "neighbours": "4 O at 1.94 to 2.01 Å", "spin_on_each_atom": {"HSE06": 0.002, "DD-PBE0": 0.002, "r²SCAN": 0.006, "PBEsol": 0.006, "PBEsol on the mesh": 0.006}, "spin_in_its_sphere_in_HSE06": {"s": -0.001, "d": 0.002}, "isotropic_a_MHz": {"HSE06": -2.63, "DD-PBE0": -2.69, "r²SCAN": -4.95, "PBEsol": -3.19, "PBEsol on the mesh": -2.97}, "axial_b_MHz": {"HSE06": 0.38, "DD-PBE0": 0.4, "r²SCAN": 0.95, "PBEsol": 0.8, "PBEsol on the mesh": 0.69}, "principal_values_in_HSE06_MHz": [-3.02, -3.0, -1.88], "axis_of_b_in_HSE06": "0.27 -0.15 0.95", "quadrupole_coupling_eQVzz/h_MHz": {"HSE06": 4.38, "DD-PBE0": 4.36, "r²SCAN": 3.77, "PBEsol": 3.9, "PBEsol on the mesh": 3.98}, "η_in_HSE06": 0.3}, {"nucleus": "⁶⁷Zn", "count": 6, "place_Å": "-1.63 2.82 4.52", "from_the_nearest_atom_with_the_most_spin_Å": 4.58, "neighbours": "4 O at 1.96 to 1.98 Å", "spin_on_each_atom": {"HSE06": 0.001, "DD-PBE0": 0.001, "r²SCAN": 0.003, "PBEsol": 0.003, "PBEsol on the mesh": 0.003}, "spin_in_its_sphere_in_HSE06": {"d": 0.002}, "isotropic_a_MHz": {"HSE06": -2.27, "DD-PBE0": -2.28, "r²SCAN": -2.98, "PBEsol": -2.01, "PBEsol on the mesh": -2.04}, "axial_b_MHz": {"HSE06": 0.27, "DD-PBE0": 0.28, "r²SCAN": 0.31, "PBEsol": 0.29, "PBEsol on the mesh": 0.33}, "principal_values_in_HSE06_MHz": [-2.68, -2.39, -1.74], "axis_of_b_in_HSE06": "0.93 -0.33 -0.18", "quadrupole_coupling_eQVzz/h_MHz": {"HSE06": 2.95, "DD-PBE0": 2.94, "r²SCAN": 2.5, "PBEsol": 2.22, "PBEsol on the mesh": 2.19}, "η_in_HSE06": 0.57}], "agreement_between_methods": {"about": "Each is against HSE06. The overlap is 1 − Σ|s − s′|/Σ(|s| + |s′|) over all atoms, and is 1 where their spins are the same. The counts and the mean are over the shells above that have a principal value of 5 MHz or more in HSE06, and the mean is of the changes' sizes, in the principal value whose axis lies nearest to that of HSE06's largest. DD-PBE0 has nearly HSE06's share of exact exchange in this host, so their agreement is little test.", "DD-PBE0": {"overlap_of_the_atoms'_spins": 0.99, "shells_with_the_same_sign_of_a": "6 of 6", "same_strongest_shell": true, "mean_change_in_the_largest_principal_value_percent": 2}, "r²SCAN": {"overlap_of_the_atoms'_spins": 0.72, "shells_with_the_same_sign_of_a": "6 of 6", "same_strongest_shell": true, "mean_change_in_the_largest_principal_value_percent": 22}, "PBEsol": {"overlap_of_the_atoms'_spins": 0.61, "shells_with_the_same_sign_of_a": "6 of 6", "same_strongest_shell": true, "mean_change_in_the_largest_principal_value_percent": 42}}, "host_crystal": {"space_group": "P6_3mc", "primitive_cell_Å": ["3.2354 0.0000 0.0000", "-1.6177 2.8020 0.0000", "0.0000 0.0000 5.2115"], "supercell_matrix": [[2, 4, -1], [1, -3, -1], [-4, -3, -1]], "nearest_image_Å": 12.4}, "run_times": ["a rough start in PBEsol or PBEsol+U, an HSE06 relaxation, and the couplings in HSE06 and then in the three other methods, and in PBEsol on a mesh, in VASP (140 atoms): 4,011 s on 32 vCPUs (Intel Xeon)."]}